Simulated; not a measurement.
{"property": "core-level binding energies and their shifts (XPS)", "surface": "amorphous SiO₂ with 4.1 OH per nm²", "species": "APTES ((3-aminopropyl)triethoxysilane), adsorbed whole. No atom of it is within bonding distance of the surface. It accepts 2 hydrogen bonds.", "structure_from": "r²SCAN+rVV10 in our DFT code relaxed it, after a search with a learned potential. It's the lowest structure found in which the adsorbate stays whole, and its reactions, which may lead lower, weren't searched for. In that functional it lies at -1.84 eV from the clean slab and the free adsorbate.", "series": ["Core levels after adsorption of APTES on hydroxylated amorphous oxides, changing the oxide", "Core levels after adsorption of APTES on the metals, nitrides and oxides that meet in selective deposition, changing the surface", "Core levels after adsorption of APTES on amorphous SiO₂, changing how the surface is ended"], "slab": "The slab was cut from a glass that the learned potential PET-MAD-S 1.6 quenched from the melt, and that r²SCAN+rVV10 relaxed to zero stress. Its lower part is held, and the cut bonds there are capped with H or OH. That potential chose which silanols to condense, and annealed the top, and r²SCAN+rVV10 then chose among several forms. Here its cell has 63 O, 30 Si, 35 H, N and 9 C in all, on 1.45 nm², which makes 0.69 of the added species per nm². This is one patch of 1.5 nm² of one glass, whose sites differ from each other and from other patches'. It has strained small rings, and hollows about 5 Å deep. The clean face is metastable, as a rearranged form of a slab of 101 atoms lies about 1.6 eV lower in r²SCAN+rVV10.", "definition": "A binding energy is the energy that takes one electron out of that atom's core shell, with the other electrons relaxed and the nuclei held, as in the main line of an X-ray photoelectron spectrum (XPS). It counts from the clean face's vacuum level, with the substrate's own lines held where they are on the clean face, as spectra are aligned in practice. A measured spectrum counts from the sample's Fermi level, and so lies several eV lower, so it's the distances between the lines here, the substrate's included, that compare with one. A shift is this line less the other, so that a positive one is a higher binding energy. Its initial-state part is the change in the depth of the shell's Kohn–Sham level without a hole, and its final-state part is the rest, which is negative where the hole is better screened. Satellites, multiplets and vibrations are left out.", "method": "Plane-wave PAW DFT in VASP 6.6.1, in r²SCAN, HSE06 and PBEsol, all on that one structure, with a cutoff of 450 eV, real-space projectors, Gaussian smearing of 0.05 eV, the Γ point, and the Coulomb kernel cut off across the vacuum. The PAW files are O, Si_GW, H, N_GW and C. Each energy is the difference of two self-consistent total energies, with and without the hole (ΔSCF). The hole is spherical and has no spin, and the rest of the core is frozen. The runs have no spin. The electron leaves the slab. Our own classical correction turns the thin slab, with a hole in every cell, into a thick solid with one hole. It treats the hole as a charge in a layered dielectric (after Komsa and Pasquarello, Phys. Rev. Lett. 110, 095505, 2013), whose permittivity is the slab's own answer to a field in r²SCAN. With a hole the bands' fillings are held, with few or no empty bands, so VASP's warnings of too few bands and of their order are expected. The energy is minimised until a step gains under 3 meV, or for at most 16 steps (twice, if those still gain over 30), in PBEsol from the ground state's orbitals, and then in each other functional from the last one's. That aims at the state which grows out of the ground state, though where the hole pulls an empty level down, electrons can drift into it. Charges are Bader's, from critic2, and count the hole's own. They're only a rough guide to a shift, since a hole makes its atom's basin swell, and the border between two atoms of one element moves easily. So a species' gain of Bader electrons overstates what the hole draws from the slab, most of all where its atom is bonded to the surface. A bond here is a distance within about 0.4 Å of the sum of two covalent radii.", "scale": "The calculation gives only differences, so each functional is made to match one measured line of each element, which no shift depends on: Si 2p3/2 at 107.1 eV in SiH4 gas (our estimate from the 107.3 eV that Ozaki et al., 2016 give for Si 2p, which we take for the doublet's centre); O 1s at 539.9 eV in H2O gas (as given by Ozaki et al., 2016); N 1s at 405.52 eV in NH3 gas (as given by Jana and Herbert, 2023); C 1s at 290.84 eV in CH4 gas (as given by Wang and Chong, 2025).", "known_errors": "Our lab check was on OH, water and small molecules on oxides, half of them on TiO₂. r²SCAN missed 14 measured shifts between two lines of one element in one sample by 0.30 eV on average, or 11% of their mean size (HSE06 by 0.31 eV and PBEsol by 0.29 eV), and by 1.1 at most, and had the right sign in 14 of the 14 of 0.2 eV or more. It missed 4 distances between lines of unlike elements by 0.34 eV on average, or 0.16% (HSE06 by 0.26 eV and PBEsol by 0.53 eV), and by 0.5 at most. That met our own marks. It had no case like this one, with such a species on this sort of substrate, so these values' errors may be larger. On the molecules by which we chose the PAW files, r²SCAN's shifts differed on average from those of all-electron PySCF, whose whole core relaxes, by 0.18 eV for Si (7%; 6 molecules; 0.11 eV in the final-state part alone), 0.03 eV for O (2%; 8 molecules; 0.05 eV in the final-state part alone), 0.04 eV for N (1%; 8 molecules; 0.02 eV in the final-state part alone) and 0.05 eV for C (1%; 10 molecules; 0.03 eV in the final-state part alone). In tests on a few insulators and semiconductors, a line moved by 0.03 eV on average and 0.16 at most with the holes twice as far apart, at the same coverage (21 holes, in PBEsol); by 0.03 eV on average and 0.10 at most with a thicker slab (9 holes, in PBEsol); by 0.01 eV on average and 0.08 at most with a finer k-mesh (15 holes, in PBEsol); by 0.03 eV on average and 0.13 at most with a cutoff of 600 eV and exact projectors (9 holes, in r²SCAN). Between our thin slabs of one compound, the distance of the substrate's own lines from each other varies by up to about 0.4 eV (0.7 in SrTiO₃). No shift of a surface species from a free molecule was checked against measurements, and such a one also has the error of the face's vacuum level. The lines are for this coverage, and include the field of the species in the other cells. In three PBEsol tests outside metals, a quarter of the coverage moved a line by 0.14 to 0.37 eV, or 14 to 27% of the species' change to the vacuum level. A line also depends on its structure: bonds 0.02 Å shorter moved one molecule's Hf 4f by 0.22 eV.", "substrate": {"about": "Its own lines are of a hole on one atom near the clean slab's middle, which is only 5 Å under its outermost atoms, moved by their initial-state shifts to the mean of that element's atoms there.", "binding_energy_eV": {"Si 2p3/2": {"r²SCAN": 108.86, "HSE06": 108.91, "PBEsol": 108.59}, "O 1s": {"r²SCAN": 538.2, "HSE06": 538.17, "PBEsol": 538.16}}, "standard_deviation_of_those_atoms'_levels_in_r²SCAN_eV": {"Si": 0.18, "O": 0.16}, "electronic_permittivity_in_the_slab's_middle_in_r²SCAN": 2.3, "change_of_the_vacuum_level_from_the_clean_face's_in_r²SCAN_eV": -0.92}, "lines": [{"line": "Si 2p3/2", "atom": "Si1", "which_is": "Si in APTES (which has no bond to the surface), bonded to 3 O and C", "atoms_like_it_with_itself": 1, "bond_lengths_ang": {"O": [1.62, 1.63, 1.67], "C": [1.85]}, "height_over_the_clean_face's_outermost_heavy_atom_ang": 1.3, "binding_energy_eV": {"r²SCAN": 107.6, "HSE06": 107.65, "PBEsol": 107.45}, "shifts": [{"from": "the substrate's own line", "eV": {"r²SCAN": -1.26, "HSE06": -1.26, "PBEsol": -1.14}, "initial-state_part_in_r²SCAN_eV": -1.14, "final-state_part_in_r²SCAN_eV": -0.12}, {"from": "free APTES's Si bonded to 3 O and C", "eV": {"r²SCAN": 0.77, "HSE06": 0.78, "PBEsol": 0.71}, "initial-state_part_in_r²SCAN_eV": 1.33, "final-state_part_in_r²SCAN_eV": -0.56}], "in_r²SCAN": {"bader_charge_without_and_with_the_hole_e": [3.09, 2.91], "species'_gain_of_bader_electrons_with_the_hole": 0.06, "correction_for_the_hole's_images_already_included_eV": 2.5}}, {"line": "O 1s", "atom": "O2", "which_is": "O in APTES (which has no bond to the surface), bonded to C and Si", "atoms_like_it_with_itself": 2, "bond_lengths_ang": {"C": [1.44], "Si": [1.62]}, "height_over_the_clean_face's_outermost_heavy_atom_ang": -0.2, "binding_energy_eV": {"r²SCAN": 537.73, "HSE06": 537.7, "PBEsol": 537.77}, "shifts": [{"from": "the substrate's own line", "eV": {"r²SCAN": -0.48, "HSE06": -0.47, "PBEsol": -0.39}, "initial-state_part_in_r²SCAN_eV": -0.33, "final-state_part_in_r²SCAN_eV": -0.15}, {"from": "free APTES's O bonded to C and Si", "eV": {"r²SCAN": 0.42, "HSE06": 0.42, "PBEsol": 0.36}, "initial-state_part_in_r²SCAN_eV": 1.13, "final-state_part_in_r²SCAN_eV": -0.71}], "in_r²SCAN": {"bader_charge_without_and_with_the_hole_e": [-1.4, -0.79], "species'_gain_of_bader_electrons_with_the_hole": 0.04, "range_of_the_like_atoms'_initial-state_shifts_from_this_one_eV": [0.0, 0.11], "correction_for_the_hole's_images_already_included_eV": 2.42}}, {"line": "O 1s", "atom": "O3", "which_is": "O in APTES (which has no bond to the surface), bonded to C and Si", "atoms_like_it_with_itself": 1, "bond_lengths_ang": {"C": [1.44], "Si": [1.67]}, "hydrogen_bonds": ["accepted from O, 1.64 Å from the H"], "height_over_the_clean_face's_outermost_heavy_atom_ang": 1.4, "binding_energy_eV": {"r²SCAN": 538.32, "HSE06": 538.3, "PBEsol": 538.37}, "shifts": [{"from": "the substrate's own line", "eV": {"r²SCAN": 0.12, "HSE06": 0.13, "PBEsol": 0.21}, "initial-state_part_in_r²SCAN_eV": 0.24, "final-state_part_in_r²SCAN_eV": -0.12}, {"from": "free APTES's O bonded to C and Si", "eV": {"r²SCAN": 1.01, "HSE06": 1.02, "PBEsol": 0.96}, "initial-state_part_in_r²SCAN_eV": 1.7, "final-state_part_in_r²SCAN_eV": -0.69}], "in_r²SCAN": {"bader_charge_without_and_with_the_hole_e": [-1.39, -0.8], "species'_gain_of_bader_electrons_with_the_hole": 0.07, "correction_for_the_hole's_images_already_included_eV": 2.54}}, {"line": "N 1s", "atom": "N4", "which_is": "N in APTES (which has no bond to the surface), bonded to 2 H and C", "atoms_like_it_with_itself": 1, "bond_lengths_ang": {"H": [1.02, 1.02], "C": [1.47]}, "hydrogen_bonds": ["accepted from O, 1.51 Å from the H"], "height_over_the_clean_face's_outermost_heavy_atom_ang": -0.4, "binding_energy_eV": {"r²SCAN": 405.07, "HSE06": 405.1, "PBEsol": 405.05}, "shifts": [{"from": "free APTES's N bonded to 2 H and C", "eV": {"r²SCAN": 0.51, "HSE06": 0.54, "PBEsol": 0.45}, "initial-state_part_in_r²SCAN_eV": 1.5, "final-state_part_in_r²SCAN_eV": -0.99}], "in_r²SCAN": {"bader_charge_without_and_with_the_hole_e": [-1.22, -1.26], "species'_gain_of_bader_electrons_with_the_hole": 0.12, "correction_for_the_hole's_images_already_included_eV": 2.38}}, {"line": "C 1s", "atom": "C5", "which_is": "C in APTES (which has no bond to the surface), bonded to 2 H, O and C", "atoms_like_it_with_itself": 1, "bond_lengths_ang": {"H": [1.09, 1.09], "O": [1.44], "C": [1.51]}, "height_over_the_clean_face's_outermost_heavy_atom_ang": -0.6, "binding_energy_eV": {"r²SCAN": 291.91, "HSE06": 291.95, "PBEsol": 291.82}, "shifts": [{"from": "free APTES's C bonded to 2 H, O and C", "eV": {"r²SCAN": 0.03, "HSE06": 0.03, "PBEsol": -0.04}, "initial-state_part_in_r²SCAN_eV": 0.76, "final-state_part_in_r²SCAN_eV": -0.73}], "in_r²SCAN": {"bader_charge_without_and_with_the_hole_e": [0.46, -0.57], "species'_gain_of_bader_electrons_with_the_hole": 0.04, "correction_for_the_hole's_images_already_included_eV": 2.37}}, {"line": "C 1s", "atom": "C6", "which_is": "C in APTES (which has no bond to the surface), bonded to 2 H, O and C", "atoms_like_it_with_itself": 2, "bond_lengths_ang": {"H": [1.1, 1.1], "O": [1.43], "C": [1.51]}, "height_over_the_clean_face's_outermost_heavy_atom_ang": 2.9, "binding_energy_eV": {"r²SCAN": 292.49, "HSE06": 292.54, "PBEsol": 292.42}, "shifts": [{"from": "free APTES's C bonded to 2 H, O and C", "eV": {"r²SCAN": 0.61, "HSE06": 0.62, "PBEsol": 0.55}, "initial-state_part_in_r²SCAN_eV": 1.13, "final-state_part_in_r²SCAN_eV": -0.52}], "in_r²SCAN": {"bader_charge_without_and_with_the_hole_e": [0.59, -0.54], "species'_gain_of_bader_electrons_with_the_hole": 0.04, "range_of_the_like_atoms'_initial-state_shifts_from_this_one_eV": [0.0, 0.28], "correction_for_the_hole's_images_already_included_eV": 2.63}}, {"line": "C 1s", "atom": "C7", "which_is": "C in APTES (which has no bond to the surface), bonded to 2 H, N and C", "atoms_like_it_with_itself": 1, "bond_lengths_ang": {"H": [1.09, 1.09], "N": [1.47], "C": [1.52]}, "height_over_the_clean_face's_outermost_heavy_atom_ang": 1.1, "binding_energy_eV": {"r²SCAN": 291.39, "HSE06": 291.43, "PBEsol": 291.36}, "shifts": [{"from": "free APTES's C bonded to 2 H, N and C", "eV": {"r²SCAN": 0.45, "HSE06": 0.45, "PBEsol": 0.39}, "initial-state_part_in_r²SCAN_eV": 1.08, "final-state_part_in_r²SCAN_eV": -0.63}], "in_r²SCAN": {"bader_charge_without_and_with_the_hole_e": [0.34, -0.76], "species'_gain_of_bader_electrons_with_the_hole": 0.07, "correction_for_the_hole's_images_already_included_eV": 2.46}}, {"line": "C 1s", "atom": "C8", "which_is": "C in APTES (which has no bond to the surface), bonded to 2 H, C and Si", "atoms_like_it_with_itself": 1, "bond_lengths_ang": {"H": [1.09, 1.1], "C": [1.54], "Si": [1.85]}, "height_over_the_clean_face's_outermost_heavy_atom_ang": 1.3, "binding_energy_eV": {"r²SCAN": 290.06, "HSE06": 290.12, "PBEsol": 290.12}, "shifts": [{"from": "free APTES's C bonded to 2 H, C and Si", "eV": {"r²SCAN": 0.6, "HSE06": 0.61, "PBEsol": 0.55}, "initial-state_part_in_r²SCAN_eV": 1.16, "final-state_part_in_r²SCAN_eV": -0.56}], "in_r²SCAN": {"bader_charge_without_and_with_the_hole_e": [-0.72, -1.39], "species'_gain_of_bader_electrons_with_the_hole": 0.06, "correction_for_the_hole's_images_already_included_eV": 2.49}}, {"line": "C 1s", "atom": "C9", "which_is": "C in APTES (which has no bond to the surface), bonded to 3 H and C", "atoms_like_it_with_itself": 2, "bond_lengths_ang": {"H": [1.09, 1.09, 1.09], "C": [1.51]}, "height_over_the_clean_face's_outermost_heavy_atom_ang": -0.7, "binding_energy_eV": {"r²SCAN": 290.19, "HSE06": 290.21, "PBEsol": 290.13}, "shifts": [{"from": "free APTES's C bonded to 3 H and C", "eV": {"r²SCAN": -0.14, "HSE06": -0.13, "PBEsol": -0.21}, "initial-state_part_in_r²SCAN_eV": 0.71, "final-state_part_in_r²SCAN_eV": -0.85}], "in_r²SCAN": {"bader_charge_without_and_with_the_hole_e": [0.03, -1.11], "species'_gain_of_bader_electrons_with_the_hole": 0.04, "range_of_the_like_atoms'_initial-state_shifts_from_this_one_eV": [0.0, 0.12], "correction_for_the_hole's_images_already_included_eV": 2.36}}, {"line": "C 1s", "atom": "C10", "which_is": "C in APTES (which has no bond to the surface), bonded to 3 H and C", "atoms_like_it_with_itself": 1, "bond_lengths_ang": {"H": [1.09, 1.09, 1.09], "C": [1.51]}, "height_over_the_clean_face's_outermost_heavy_atom_ang": 2.9, "binding_energy_eV": {"r²SCAN": 291.19, "HSE06": 291.21, "PBEsol": 291.14}, "shifts": [{"from": "free APTES's C bonded to 3 H and C", "eV": {"HSE06": 0.87, "PBEsol": 0.8}, "initial-state_part_in_r²SCAN_eV": 1.34, "final-state_part_in_r²SCAN_eV": -0.48}], "in_r²SCAN": {"bader_charge_without_and_with_the_hole_e": [0.1, -1.09], "species'_gain_of_bader_electrons_with_the_hole": 0.04, "correction_for_the_hole's_images_already_included_eV": 2.64}}, {"line": "C 1s", "atom": "C11", "which_is": "C in APTES (which has no bond to the surface), bonded to 2 H and 2 C", "atoms_like_it_with_itself": 1, "bond_lengths_ang": {"H": [1.09, 1.1], "C": [1.52, 1.54]}, "height_over_the_clean_face's_outermost_heavy_atom_ang": 1.7, "binding_energy_eV": {"r²SCAN": 290.64, "HSE06": 290.68, "PBEsol": 290.65}, "shifts": [{"from": "free APTES's C bonded to 2 H and 2 C", "eV": {"r²SCAN": 0.46, "HSE06": 0.46, "PBEsol": 0.4}, "initial-state_part_in_r²SCAN_eV": 1.02, "final-state_part_in_r²SCAN_eV": -0.56}], "in_r²SCAN": {"bader_charge_without_and_with_the_hole_e": [0.04, -1.07], "species'_gain_of_bader_electrons_with_the_hole": 0.06, "correction_for_the_hole's_images_already_included_eV": 2.51}}], "agreement_of_the_functionals": {"shifts_whose_sign_they_agree_on": 13, "shifts_whose_sign_they_disagree_on": 0, "other_shifts_within_0.1_eV_of_zero_in_one_or_more": 1, "their_mean_span": "0.08 eV, or 14% of the shifts' mean size"}, "clean_face's_top_atoms'_binding_energies_in_r²SCAN_eV": ["O bonded to H and Si, 0.0 Å deep: 537.80", "O bonded to H and Si, 0.4 Å deep: 538.92", "Si bonded to 4 O, 1.7 Å deep: 108.88", "O bonded to 2 Si, 2.8 Å deep: 538.15"], "structure": {"about": "In Å, with z along the outward normal. The atoms with lines are numbered, and the rest of the species and the slab's nearest atoms follow.", "cell_ang": [[12.048, 0.0, 0.0], [-0.184, 12.041, 0.0], [0.0, 0.0, 25.0]], "atoms": ["Si1 0.00 0.00 0.00", "O2 0.47 -0.49 -1.47", "O3 -1.57 -0.52 0.16", "N4 2.64 1.82 -1.71", "C5 0.83 -1.80 -1.94", "C6 0.93 -1.97 1.66", "C7 2.64 1.86 -0.23", "C8 0.09 1.85 0.02", "C9 -0.34 -2.76 -1.96", "C10 -3.25 -1.51 1.57", "C11 1.42 2.50 0.41", "O 0.87 -0.60 1.24", "C 2.37 -2.41 1.74", "C -2.31 -0.35 1.38", "H 2.80 2.74 -2.10", "H 1.77 1.45 -2.07", "H 2.74 0.83 0.12", "H 3.55 2.39 0.07", "H 1.55 2.43 1.50", "H 1.39 3.57 0.16", "H -0.19 2.16 -0.99", "H -0.71 2.24 0.66", "H 1.23 -1.66 -2.95", "H 1.65 -2.19 -1.32", "H -1.15 -2.36 -2.57", "H -0.73 -2.94 -0.95", "H -0.02 -3.71 -2.38", "H 0.37 -2.60 0.96", "H 0.44 -2.04 2.63", "H 2.92 -1.77 2.43", "H 2.86 -2.37 0.77", "H 2.42 -3.44 2.11", "H -1.61 -0.26 2.22", "H -2.87 0.59 1.31", "H -3.95 -1.58 0.74", "H -3.82 -1.39 2.49", "H -2.69 -2.45 1.63", "H 3.72 0.80 -1.93", "H -2.63 -0.39 -1.09", "O -0.47 -8.03 -2.61", "O 4.34 -7.19 -2.58", "O 4.29 -2.59 -1.33", "O 4.47 0.05 -1.92", "O -3.39 -0.32 -1.72", "O -1.21 -0.91 -4.83", "H 4.32 -1.61 -1.47", "Si -1.61 -9.05 -3.13", "O 1.80 -6.76 -2.52", "O -2.65 -9.75 -2.08", "O 0.01 -5.91 -4.22", "O -0.79 -10.33 -3.76", "O 3.68 -9.59 -4.95", "O -0.97 -3.56 -5.27", "H -3.87 -3.94 -1.09", "H 5.16 -7.26 -3.09", "O 1.29 -8.27 -4.58", "O 3.29 -4.68 -2.52", "O 4.14 -2.69 -4.01", "Si -1.63 -2.16 -5.81", "Si 3.19 -6.17 -3.09", "H -4.81 -1.36 -2.45"]}, "run_times": ["the ground state of a slab in VASP, in PBEsol and then r²SCAN and then HSE06, with its answer to a field (138 atoms): 1,141 s on 16 vCPUs (AMD EPYC).", "a core hole of a slab in VASP, in PBEsol and then r²SCAN and then HSE06, 11 runs (138 atoms): 516 to 863 s each on 16 vCPUs (AMD EPYC, Intel Xeon)."]}